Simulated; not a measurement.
{"material": "Pm-3m LaB₆(111) on P6₂22 TaGe₂(0001)", "family": "joints between two conductors", "design": {"substrate": "TaGe2", "film": "LaB6", "fit": 1}, "method": "One abrupt interface between two stoichiometric slabs in vacuum, at 0 K, with the film strained to the substrate. Indices are on the axes of each space group's standard setting. Each crystal was relaxed beforehand in r²SCAN+rVV10 in VASP. The learned potential PET-MAD ranked its faces and endings, and with D3 chose the arrangement, and but for magnetic metals and some other magnets set the film's thinning and inner displacements and each slab's far face, which DFT holds as they are. r²SCAN+rVV10 in our DFT code (PAW, 480 eV, dipole correction) relaxed up to 6 Å on each side of the interface, and the same atoms of each slab alone, for up to three pairs of endings. The values are those of the pair with the highest work of separation less the cost of its two cuts, which is the potential's less what the bare slabs gain in DFT.", "check_against_measurements": {"summary": "The works were compared with published values for 30 pairs. The 6 pairs of solid elements, whose values rest on estimated surface energies, were 0.27 J/m² off (root mean square), but the 24 of a metal on a carbide, nitride or boride, mostly measured as liquid drops and then raised by 28% (the median by which the solid metals' calculated surface energies exceed their liquids' measured surface tensions), were 1.3 J/m² too high on average, and their differences hardly beat predicting none (1.15 against 1.26 J/m²). The work functions of 41 faces, nearly all of elements, were 0.31 eV off, and 0.11 eV too low on average. Works between other compounds, and the distance, are unchecked. About a fifth of the library was added after this comparison: most of its magnets, ordered alloys and semimetals, every crystal of over 24 atoms, and those with Pr, Nd or a noble gas.", "properties": {"work of separation": {"bar": "missed, with an error in a change of 1.18 J/m², against a bar of 0.45 and 1.44 for predicting no change", "least_change_taken_as_resolved": "1.45 J/m²"}, "contact potential": {"bar": "missed, with an error in a change of 0.41 eV, against a bar of 0.30 and 0.82 for predicting no change", "least_change_taken_as_resolved": "0.45 eV"}}}, "warnings": ["Nothing tests how far the two crystals would react in time, or whether this interface could be grown. Other faces, endings or oxygen contents can give very different values."], "substrate": {"formula": "TaGe2", "space_group": "P6_222", "lattice_lengths_A": [4.948, 4.948, 6.731], "face": "(0001)", "cells_in_the_ending": 1, "outer_planes_before_relaxing": "TaGe₂, TaGe₂ at 2.2 Å", "on_the_relaxed_bare_face": "each element's outermost atom lies at a depth of 0.0 Å for Ge and 0.7 Å for Ta", "bare_work_function_eV": 4.49}, "film": {"formula": "LaB6", "space_group": "Pm-3m", "lattice_lengths_A": [4.148, 4.148, 4.148], "face": "(111)", "cells_in_the_ending": 1, "outer_planes_before_relaxing": "B₃, La at 0.5 Å, B₃ at 1.0 Å, B₃ at 2.4 Å", "on_the_relaxed_bare_face": "each element's outermost atom lies at a depth of 0.0 Å for B and 0.5 Å for La", "note": "The lattice lengths are the unstrained crystal's, and the bare levels the strained film's.", "bare_work_function_eV": 3.97}, "fit": "3 cells of LaB₆(111) on 4 of TaGe₂(0001), with [11-2] along [11-20], in 84.8 Å² and 177 atoms; the film is strained by −2.6% and −2.6% in the plane and +1.7% along its normal", "values": {"work_of_separation_J_per_m2": 2.19, "shortest_distance_across_A": 2.22, "contact_potential_eV": -0.53}, "standard_errors": {}, "definitions": {"work_of_separation_J_per_m2": "The energy to part the interface into two relaxed slabs, with the film still strained.", "shortest_distance_across_A": "The shortest distance between an atom of the substrate and one of the film.", "contact_potential_eV": "The film's work function less the substrate's, on the bare faces that join."}, "search": ["the learned potential PET-MAD, with D3's dispersion, relaxed 32 placings, and has a work of separation of 2.29 J/m² for this one", "TaGe₂ ends, before relaxing and in one cell of its face, in TaGe₂, TaGe₂ at 2.2 Å", "LaB₆ ends, before relaxing and in one cell of its face, in B₃, La at 0.5 Å, B₃ at 1.0 Å, B₃ at 2.4 Å"], "other_endings": [], "bonding": "shortest distance across 2.22 Å (B–Ge, the film's atom first); contacts within 1.17 times their covalent radii and 0.7 Å of both atoms' shortest: B–Ge 9.4 per nm² at 2.22–2.36 Å, B–Ta 14.1 per nm² at 2.46–2.75 Å", "structure": {"cell_A": [[9.896, 0.0, 0.0], [-4.948, 8.57, 0.0], [0.0, 0.0, 38.4]], "symbols": "Ta Ge Ge Ta Ge Ge Ta Ge Ge Ta Ge Ge Ta Ge Ge Ta Ge Ge Ta Ge Ge Ta Ge Ge Ta Ge Ge Ta Ge Ge Ta Ge Ge Ta Ge Ge Ta Ge Ge Ta Ge Ge Ta Ge Ge Ta Ge Ge Ta Ge Ge Ta Ge Ge Ta Ge Ge Ta Ge Ge Ta Ge Ge Ta Ge Ge Ta Ge Ge Ta Ge Ge B B B La B B B B B B La B B B B B B La B B B B B B La B B B B B B La B B B B B B La B B B B B B La B B B B B B La B B B B B B La B B B B B B La B B B B B B La B B B B B B La B B B B B B La B B B B B B La B B B B B B La B B B", "substrate_atoms": 72, "positions_from_the_learned_potential_A": [[1.24, 2.14, 7.5], [-1.2, 3.58, 7.25], [3.68, 0.72, 7.25], [-1.24, 2.14, 9.59], [1.26, 3.62, 9.59], [1.22, 0.67, 9.59], [0.0, 4.29, 11.82], [2.47, 2.88, 11.82], [0.0, 1.4, 11.82], [1.23, 2.17, 14.08], [-1.25, 3.61, 14.08], [3.72, 0.68, 14.04], [-1.21, 2.17, 16.32], [1.21, 3.63, 16.48], [1.2, 0.73, 16.27], [0.02, 4.32, 19.02], [2.61, 2.8, 18.69], [0.01, 1.32, 18.67], [-1.23, 6.43, 7.5], [-3.67, 7.87, 7.25], [1.21, 5.0, 7.25], [-3.71, 6.43, 9.59], [-1.22, 7.9, 9.59], [-1.25, 4.95, 9.59], [-2.47, 8.57, 11.82], [0.0, 7.17, 11.82], [-2.47, 5.69, 11.82], [-1.22, 6.4, 14.05], [-3.72, 7.88, 14.04], [1.24, 4.97, 14.1], [-3.65, 6.4, 16.23], [-1.2, 7.81, 16.24], [-1.21, 4.95, 16.47], [2.49, 0.01, 18.37], [0.02, 7.24, 18.67], [-2.58, 5.81, 18.69], [6.19, 2.14, 7.5], [3.75, 3.58, 7.25], [8.63, 0.72, 7.25], [3.71, 2.14, 9.59], [6.21, 3.62, 9.59], [6.17, 0.67, 9.59], [4.95, 4.29, 11.82], [7.42, 2.88, 11.82], [4.95, 1.4, 11.82], [6.19, 2.14, 14.05], [3.69, 3.59, 14.03], [8.67, 0.74, 14.05], [3.64, 2.16, 16.23], [6.25, 3.58, 16.27], [6.16, 0.72, 16.23], [4.96, 4.3, 18.37], [7.32, 2.8, 18.67], [4.97, 1.43, 18.38], [3.72, 6.43, 7.5], [1.28, 7.87, 7.25], [6.16, 5.0, 7.25], [1.24, 6.43, 9.59], [3.73, 7.9, 9.59], [3.69, 4.95, 9.59], [2.47, 8.57, 11.82], [4.95, 7.17, 11.82], [2.47, 5.69, 11.82], [3.7, 6.44, 14.04], [1.23, 7.82, 14.05], [6.21, 4.97, 14.04], [1.22, 6.42, 16.38], [3.75, 7.86, 16.24], [3.65, 4.98, 16.23], [7.44, 0.03, 18.39], [4.93, 7.15, 18.4], [2.56, 5.79, 18.67], [-1.18, 6.34, 31.15], [-1.18, 2.23, 31.15], [2.38, 4.29, 31.15], [1.65, 1.43, 30.72], [-0.48, 5.13, 30.35], [-0.48, 3.44, 30.35], [0.99, 4.29, 30.35], [0.5, 3.43, 28.87], [0.5, 5.15, 28.87], [-0.99, 4.28, 28.87], [3.31, 4.28, 28.35], [1.16, 2.3, 27.87], [1.15, 0.57, 27.86], [2.65, 1.43, 27.87], [2.14, 0.57, 26.41], [2.16, 2.28, 26.41], [0.67, 1.44, 26.41], [0.01, 4.29, 25.92], [-2.15, 8.01, 25.4], [2.81, 3.42, 25.4], [-0.64, 1.44, 25.4], [-1.14, 6.28, 23.97], [-1.15, 2.3, 23.97], [2.3, 4.29, 23.97], [1.66, 1.43, 23.31], [-0.5, 5.15, 22.92], [-0.5, 3.42, 22.92], [1.0, 4.28, 22.92], [0.51, 3.42, 21.46], [0.51, 5.17, 21.49], [-1.0, 4.29, 21.46], [3.34, 4.31, 21.2], [1.11, 2.32, 20.39], [1.2, 0.55, 20.42], [2.66, 1.4, 20.39], [8.71, 0.63, 31.15], [3.77, 5.08, 31.15], [-2.56, 7.14, 31.15], [6.6, 4.28, 30.72], [4.47, 7.99, 30.35], [4.47, 6.29, 30.35], [-3.96, 7.14, 30.35], [5.45, 6.29, 28.87], [-4.45, 8.0, 28.87], [3.96, 7.14, 28.87], [-1.64, 7.14, 28.35], [6.11, 5.15, 27.87], [6.1, 3.42, 27.86], [-2.3, 4.29, 27.87], [7.09, 3.43, 26.41], [-2.79, 5.14, 26.41], [5.62, 4.3, 26.41], [4.96, 7.15, 25.92], [7.75, 2.3, 25.4], [-2.14, 6.27, 25.4], [4.3, 4.29, 25.4], [8.76, 0.56, 23.98], [3.81, 5.16, 23.98], [-2.65, 7.15, 23.98], [6.61, 4.29, 23.32], [4.46, 8.01, 22.95], [4.46, 6.28, 22.95], [-3.94, 7.15, 22.94], [5.48, 6.29, 21.49], [-4.45, 8.03, 21.49], [3.95, 7.13, 21.48], [-1.65, 7.19, 21.21], [6.07, 5.14, 20.39], [6.07, 3.46, 20.42], [-2.25, 4.27, 20.39], [3.77, 3.49, 31.15], [-1.18, 7.94, 31.15], [7.33, 1.43, 31.15], [1.65, 7.14, 30.72], [4.47, 2.27, 30.35], [4.47, 0.58, 30.35], [5.93, 1.43, 30.35], [5.45, 0.57, 28.87], [5.45, 2.29, 28.87], [3.96, 1.43, 28.87], [8.26, 1.43, 28.35], [1.16, 8.01, 27.87], [1.15, 6.28, 27.86], [2.65, 7.14, 27.87], [2.14, 6.29, 26.41], [2.16, 7.99, 26.41], [0.67, 7.16, 26.41], [4.96, 1.43, 25.92], [2.8, 5.15, 25.4], [7.76, 0.56, 25.41], [-0.64, 7.15, 25.4], [3.81, 3.42, 23.98], [-1.14, 8.02, 23.98], [7.24, 1.43, 23.98], [1.66, 7.14, 23.31], [4.46, 2.3, 22.95], [4.45, 0.58, 22.95], [5.95, 1.43, 22.95], [5.45, 0.56, 21.48], [5.47, 2.31, 21.49], [3.95, 1.46, 21.49], [8.23, 1.39, 21.25], [1.19, 8.03, 20.42], [1.14, 6.27, 20.46], [2.65, 7.18, 20.41]], "relaxed_positions_A": [[1.24, 2.14, 7.5], [-1.2, 3.58, 7.25], [3.68, 0.72, 7.25], [-1.24, 2.14, 9.59], [1.26, 3.62, 9.59], [1.22, 0.67, 9.59], [0.0, 4.29, 11.82], [2.47, 2.88, 11.82], [0.0, 1.4, 11.82], [1.23, 2.18, 14.09], [-1.26, 3.6, 14.09], [3.74, 0.68, 14.05], [-1.22, 2.15, 16.31], [1.21, 3.64, 16.5], [1.21, 0.71, 16.29], [0.01, 4.28, 19.09], [2.6, 2.78, 18.7], [0.0, 1.26, 18.72], [-1.23, 6.43, 7.5], [-3.67, 7.87, 7.25], [1.21, 5.0, 7.25], [-3.71, 6.43, 9.59], [-1.22, 7.9, 9.59], [-1.25, 4.95, 9.59], [-2.47, 8.57, 11.82], [0.0, 7.17, 11.82], [-2.47, 5.69, 11.82], [-1.23, 6.41, 14.05], [-3.73, 7.89, 14.05], [1.26, 4.99, 14.12], [-3.66, 6.42, 16.24], [-1.19, 7.82, 16.27], [-1.23, 4.95, 16.47], [2.5, 0.02, 18.4], [0.0, 7.24, 18.7], [-2.58, 5.75, 18.7], [6.19, 2.14, 7.5], [3.75, 3.58, 7.25], [8.63, 0.72, 7.25], [3.71, 2.14, 9.59], [6.21, 3.62, 9.59], [6.17, 0.67, 9.59], [4.95, 4.29, 11.82], [7.42, 2.88, 11.82], [4.95, 1.4, 11.82], [6.18, 2.14, 14.04], [3.67, 3.6, 14.05], [8.68, 0.72, 14.06], [3.67, 2.13, 16.24], [6.25, 3.6, 16.29], [6.14, 0.74, 16.29], [4.97, 4.3, 18.42], [7.32, 2.79, 18.72], [4.95, 1.44, 18.49], [3.72, 6.43, 7.5], [1.28, 7.87, 7.25], [6.16, 5.0, 7.25], [1.24, 6.43, 9.59], [3.73, 7.9, 9.59], [3.69, 4.95, 9.59], [2.47, 8.57, 11.82], [4.95, 7.17, 11.82], [2.47, 5.69, 11.82], [3.71, 6.44, 14.05], [1.22, 7.85, 14.08], [6.22, 4.98, 14.05], [1.27, 6.48, 16.42], [3.79, 7.87, 16.28], [3.67, 4.97, 16.27], [7.44, 0.04, 18.44], [4.94, 7.08, 18.47], [2.56, 5.78, 18.7], [-1.18, 6.33, 31.24], [-1.17, 2.22, 31.24], [2.39, 4.28, 31.23], [1.66, 1.42, 30.8], [-0.48, 5.12, 30.44], [-0.48, 3.43, 30.44], [0.99, 4.28, 30.44], [0.51, 3.42, 28.96], [0.5, 5.14, 28.96], [-0.98, 4.27, 28.96], [3.31, 4.28, 28.44], [1.16, 2.29, 27.95], [1.16, 0.56, 27.95], [2.66, 1.42, 27.95], [2.14, 0.56, 26.5], [2.16, 2.27, 26.5], [0.68, 1.43, 26.5], [0.01, 4.28, 26.01], [-2.15, 8.01, 25.49], [2.81, 3.4, 25.49], [-0.63, 1.42, 25.49], [-1.14, 6.27, 24.06], [-1.14, 2.29, 24.07], [2.31, 4.27, 24.06], [1.65, 1.45, 23.47], [-0.5, 5.15, 23.03], [-0.49, 3.41, 23.05], [1.02, 4.27, 23.03], [0.52, 3.38, 21.59], [0.53, 5.17, 21.6], [-1.03, 4.27, 21.6], [3.27, 4.28, 21.26], [1.12, 2.28, 20.51], [1.22, 0.53, 20.48], [2.68, 1.4, 20.44], [8.72, 0.62, 31.24], [3.77, 5.07, 31.24], [-2.56, 7.13, 31.23], [6.6, 4.27, 30.8], [4.47, 7.98, 30.44], [4.47, 6.28, 30.44], [-3.96, 7.14, 30.44], [5.45, 6.28, 28.96], [-4.45, 7.99, 28.96], [3.97, 7.13, 28.96], [-1.64, 7.13, 28.44], [6.11, 5.14, 27.95], [6.11, 3.42, 27.95], [-2.29, 4.28, 27.95], [7.09, 3.42, 26.5], [-2.79, 5.13, 26.5], [5.62, 4.29, 26.5], [4.96, 7.14, 26.01], [7.75, 2.29, 25.49], [-2.14, 6.26, 25.49], [4.32, 4.28, 25.49], [8.76, 0.54, 24.06], [3.82, 5.15, 24.05], [-2.65, 7.13, 24.06], [6.64, 4.28, 23.48], [4.45, 8.0, 23.01], [4.46, 6.27, 23.01], [-3.94, 7.12, 23.02], [5.46, 6.26, 21.55], [-4.41, 8.02, 21.57], [3.95, 7.15, 21.54], [-1.62, 7.09, 21.26], [6.08, 5.14, 20.45], [6.05, 3.45, 20.48], [-2.29, 4.25, 20.55], [3.77, 3.48, 31.24], [-1.17, 7.93, 31.24], [7.34, 1.42, 31.23], [1.66, 7.13, 30.8], [4.47, 2.26, 30.44], [4.47, 0.57, 30.44], [5.94, 1.42, 30.44], [5.45, 0.56, 28.96], [5.45, 2.28, 28.96], [3.97, 1.42, 28.96], [8.26, 1.42, 28.44], [1.16, 8.0, 27.95], [1.16, 6.27, 27.95], [2.66, 7.13, 27.95], [2.14, 6.28, 26.5], [2.16, 7.98, 26.5], [0.68, 7.15, 26.5], [4.96, 1.42, 26.01], [2.81, 5.15, 25.49], [7.76, 0.54, 25.49], [-0.63, 7.14, 25.49], [3.82, 3.4, 24.06], [-1.14, 8.01, 24.05], [7.24, 1.42, 24.06], [1.64, 7.1, 23.48], [4.45, 2.29, 23.02], [4.45, 0.56, 23.01], [5.96, 1.42, 23.01], [5.47, 0.55, 21.55], [5.46, 2.31, 21.57], [3.95, 1.42, 21.55], [8.27, 1.46, 21.31], [1.18, 8.01, 20.46], [1.17, 6.28, 20.59], [2.66, 7.17, 20.45]], "largest_force_eV_per_A": 0.077}, "run_times": ["structure search with the learned potential PET-MAD and D3 (177 atoms): 390 s on 16 vCPUs (AMD EPYC).", "r²SCAN+rVV10 relaxation of a slab in our DFT code, 3 runs (72 to 177 atoms): 46 to 823 s each on 16 vCPUs (AMD EPYC, Intel Xeon).", "r²SCAN+rVV10 single point of a slab in our DFT code, 3 runs (72 to 177 atoms): 36 to 429 s each on 16 vCPUs (AMD EPYC, Intel Xeon)."]}